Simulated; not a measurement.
{"formula": "CaGeO3", "space_group": "I4_1/a", "property": "elastic stiffness", "method": {"name": "r²SCAN, from the stresses under strains of about 1% with the atoms relaxed, at 0 K", "program": "dft", "known_error": "In our tests of r²SCAN on semiconductors and insulators without moments, the bulk modulus was typically 6% from the measured one (167 crystals), and the shear modulus 4%, mostly too high (57)."}, "notes": ["The constants are the independent ones, in Voigt's notation, with x along a and y in the plane of a and b.", "The first three moduli are a polycrystal's, as Hill's means of Reuss's and Voigt's bounds, and they give the sound speeds and the Debye temperature. The hydrostatic bulk modulus is a single crystal's, in the limit of zero pressure. The minimum conductivity is Cahill's estimate of what vibrations alone would carry in the same solid fully disordered, at high temperature, and isn't the crystal's.", "An elastically stable crystal can still have unstable vibrations.", "The remaining notes are on the crystal's structure and ground state.", "The measured crystal that matches it was made under high pressure, and may be only metastable at normal pressure.", "The gap in r²SCAN is typically 20 to 30% too narrow, by our tests."], "values": {"bulk_modulus_GPa": 129, "shear_modulus_GPa": 67.1, "young_modulus_GPa": 172, "poisson_ratio": 0.28, "elastically_stable": true, "elastic_constants_GPa": {"C11": 229, "C12": 80.8, "C13": 75.5, "C33": 237, "C44": 59.5, "C66": 67.6, "C16": 14.5}, "density_g_per_cm3": 4.41, "hydrostatic_bulk_modulus_GPa": 129, "bulk_modulus_bounds_GPa": [129, 129], "shear_modulus_bounds_GPa": [66.1, 68.2], "universal_anisotropy_index": 0.16, "bulk_over_shear_modulus": 1.92, "young_moduli_along_x_y_z_GPa": [184, 184, 200], "linear_compressibilities_along_x_y_z_per_TPa": [2.61, 2.61, 2.56], "longitudinal_sound_speed_km_per_s": 7.04, "transverse_sound_speed_km_per_s": 3.9, "mean_sound_speed_km_per_s": 4.35, "debye_temperature_K": 564, "minimum_lattice_thermal_conductivity_W_per_m_K": 1.6}, "measured": ["Measured: bulk modulus 124 GPa (garnet).", "Measured: density 4.44 g/cm³ (garnet).", "Measured: longitudinal speed of sound 6.97 km/s (garnet (tetragonal)).", "Measured: longitudinal speed of sound 6.97 km/s (garnet, polycrystal, sample density 4.35 g/cm3).", "Measured on CaGeO3 (perovskite, Pnma): shear modulus 109 GPa (isotropic aggregate).", "Measured on CaGeO3 (perovskite, Pnma): shear modulus 109 GPa (isotropic aggregate value).", "Measured: transverse speed of sound 3.91 km/s (garnet (tetragonal))."], "structure": {"origin_choice": 2, "cell": {"a": 12.519, "c": 12.363}, "sites": [["Ca", "8c", 0, 0, 0], ["Ca", "8e", 0, 0.25, 0.373], ["Ca", "16f", 0.1244, 0.0034, 0.2473], ["Ge", "4a", 0, 0.25, 0.125], ["Ge", "4b", 0, 0.25, 0.625], ["Ge", "8d", 0, 0, 0.5], ["Ge", "16f", 0.1266, 0.0148, 0.7429], ["O", "16f", 0.0305, 0.0666, 0.8292], ["O", "16f", 0.0406, 0.1468, 0.5346], ["O", "16f", 0.0423, 0.4569, 0.3606], ["O", "16f", 0.0677, 0.3332, 0.0331], ["O", "16f", 0.1391, 0.4739, 0.5563], ["O", "16f", 0.1717, 0.0384, 0.0503]], "relaxed_in": "r²SCAN", "starting_structure": "a measured one from the Crystallography Open Database"}, "ground_state": {"method": "r²SCAN", "program": "dft", "energy_above_hull_meV_per_atom": 0, "magnetic_order": "none"}, "run_times": {"this_property": ["r²SCAN relaxation in a fixed cell for the elastic constants, 5 runs (80 atoms, 3×3×3 k-mesh): from 40 s (3 steps) to 2.2 min (5 steps) on 16 vCPUs, summing to 6.1 min."]}}